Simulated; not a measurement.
{"pair": "Cl–Ge", "atomic_numbers": [17, 32], "series": ["Short-range repulsion between Cl and another atom", "Short-range repulsion between Ge and another atom"], "about": "The energy of two neutral atoms as they're pushed together, over that of the separate atoms in the same method. It sets how an ion scatters and slows in plasma etching, sputtering and implantation. Each value is that of the lowest electronic state found with the nuclei at rest. A real collision can be too fast to stay in that state, and can eject electrons, and in a solid the neighbours change the last few eV.", "method": "All-electron calculations in PySCF, spin-unrestricted, with scalar relativity (spin-free X2C), Gaussian nuclei, density fitting and no spin–orbit coupling. The basis is Dyall's uncontracted all-electron triple-zeta one, to which we added even-tempered diffuse functions, and d and f functions in its gaps. It has no counterpoise correction. Of the functionals, r²SCAN is the main one, and only ωB97M-V has a term for dispersion.", "search": "At each distance r²SCAN searched the spins and the numbers of filled σ, π, δ and φ orbitals, in the like double-zeta basis, with real orbitals and the symmetry C2v. It moved one electron at a time, tried the neighbouring distances' configurations and orbitals, and tried opposite spins on the two atoms. The other methods ranked up to twelve of its configurations within 2 eV of its lowest, in that basis. Its own lowest few and each of theirs were then run in the triple-zeta basis, where each method gives its lowest. They all start from r²SCAN's orbitals, so they can miss a state that it puts higher or lacks, as where Hartree–Fock would part the two spins further, or slide into another of the same symmetry. No solution's stability was tested, so one may be a saddle point, and too high. For each free atom, up to eight within 2 eV were run in every method. A d-block atom was also run from every high-spin filling of its s and d orbitals, and of their hybrids. Under about 100 eV, Hartree–Fock then made a like search of its own for the pair, and gives the lower of its two results. MP2 and CCSD(T) weren't run on that search's states.", "correlated_methods": "CCSD(T) is unrestricted MP2 in the triple-zeta basis, plus the difference between CCSD(T) and MP2 in the double-zeta one, without its highest empty orbitals. For the pair it's the lowest over the configurations that are lowest in r²SCAN, ωB97M-V or MP2. A run with an amplitude over 0.6 has broken down, and isn't counted, for the pair or for an atom. CCSD(T) also needs the same Hartree–Fock determinant in both bases. So under 100 eV it isn't given where a jump in the difference between their MP2 correlation energies suggests otherwise, as at about 0.2% of points. MP2 and CCSD(T) correlate the outer 21 of the 49 electrons, and are given only at distances where a gap still lies between those and the rest. In MP2 tests of four heavy pairs that freeze shallow shells, that raised the repulsion by up to 4% at 20 to 110 eV, and by up to 16% at a few eV.", "formulas": "ZBL, Kr–C and Molière aren't calculations of this pair. They're the general screened Coulomb formulas that simulators of sputtering and implantation use, with the last two on Firsov's screening length, as in SDTrimSP's manual (Mutzke et al., report IPP 2019-02).", "numerical_checks": "A sample of 89 pairs was searched again, about twice as widely. Atoms with open d shells are the hardest to search, and there is one such atom in 39 of those pairs, and two in 14. Of the sample's 1845 distances, the second search was over 0.05 eV lower at 5 (at worst by 0.08 eV, for Mg–La at 2.2 Å, or 4% of its energy of 2.11 eV), and the first at 4 (at worst by 0.12 eV, for Br–Zr at 2 Å, or 7.1% of its energy of -1.67 eV). At 24 test geometries of 12 pairs, a much finer grid, exact integrals on the same density, and dropping fewer nearly dependent functions each moved r²SCAN's repulsion by at most 0.004 eV, and at most 0.7%.", "lab_check": "This sort of pair hasn't been checked against measurements, which we have only for pairs of noble gases. Pairs of noble gases missed our check against 26 curves of 14 pairs, which were fitted to the scattering of fast beams between 1954 and 1974, and mostly come from one review (Leonas, Sov. Phys. Usp. 15, 266 (1973)). At the middles of those curves, from 0.4 to 78 eV, r²SCAN's closest approach is off by a mean 5.4% (the mark was 5%, the signed mean is +3.7% and the worst 13%), CCSD(T)'s by 5.4% and the ZBL formula's by 9.7%. In its changes between pairs, of a mean 0.61 Å, r²SCAN is off by 21% (the mark was a third), with the right sign in 219 of the 222 over 0.1 Å.", "free_atoms_in_r²SCAN": {"Cl": {"spin": 1, "highest_filled_level_eV": -8.44}, "Ge": {"spin": 2, "highest_filled_level_eV": -4.69}}, "energies_eV": [{"distance_Å": 0.2, "r²SCAN": 10198.4, "LDA": 10178.6, "PBE0": 10194.2, "ωB97M-V": 10199.1, "Hartree–Fock": 10207.3, "ZBL": 9964.7, "Kr–C": 10010.4, "Molière": 9701.3}, {"distance_Å": 0.25, "r²SCAN": 6289.5, "LDA": 6273.1, "PBE0": 6286.8, "ωB97M-V": 6290.9, "Hartree–Fock": 6299.6, "ZBL": 6172.2, "Kr–C": 6272.0, "Molière": 6195.5}, {"distance_Å": 0.3, "r²SCAN": 4057.8, "LDA": 4044.8, "PBE0": 4055.8, "ωB97M-V": 4059.1, "Hartree–Fock": 4064.5, "ZBL": 4044.5, "Kr–C": 4157.6, "Molière": 4223.9}, {"distance_Å": 0.35, "r²SCAN": 2750.0, "LDA": 2739.1, "PBE0": 2748.4, "ωB97M-V": 2751.4, "Hartree–Fock": 2755.6, "ZBL": 2763.2, "Kr–C": 2867.9, "Molière": 3014.8}, {"distance_Å": 0.4, "r²SCAN": 1950.5, "LDA": 1941.1, "PBE0": 1949.1, "ωB97M-V": 1951.6, "Hartree–Fock": 1955.2, "MP2": 1954.3, "CCSD(T)": 1954.2, "ZBL": 1950.4, "Kr–C": 2038.7, "Molière": 2223.8}, {"distance_Å": 0.45, "r²SCAN": 1435.1, "LDA": 1426.7, "PBE0": 1434.1, "ωB97M-V": 1436.3, "Hartree–Fock": 1440.4, "MP2": 1439.2, "CCSD(T)": 1439.3, "ZBL": 1413.4, "Kr–C": 1484.4, "Molière": 1680.3}, {"distance_Å": 0.5, "r²SCAN": 1068.3, "LDA": 1061.1, "PBE0": 1067.9, "ωB97M-V": 1069.9, "Hartree–Fock": 1075.0, "MP2": 1072.9, "CCSD(T)": 1073.2, "ZBL": 1046.6, "Kr–C": 1102.4, "Molière": 1292.7}, {"distance_Å": 0.6, "r²SCAN": 582.2, "LDA": 577.2, "PBE0": 582.0, "ωB97M-V": 583.1, "Hartree–Fock": 585.7, "MP2": 583.0, "CCSD(T)": 583.4, "ZBL": 604.1, "Kr–C": 637.9, "Molière": 794.8}, {"distance_Å": 0.7, "r²SCAN": 333.9, "LDA": 330.1, "PBE0": 334.0, "ωB97M-V": 334.7, "Hartree–Fock": 336.9, "MP2": 334.0, "CCSD(T)": 334.5, "ZBL": 367.2, "Kr–C": 388.1, "Molière": 506.0}, {"distance_Å": 0.8, "r²SCAN": 205.2, "LDA": 202.2, "PBE0": 205.4, "ωB97M-V": 206.0, "Hartree–Fock": 208.3, "MP2": 205.2, "CCSD(T)": 205.7, "ZBL": 232.0, "Kr–C": 245.4, "Molière": 329.7}, {"distance_Å": 0.9, "r²SCAN": 132.4, "LDA": 129.8, "PBE0": 132.7, "ωB97M-V": 133.1, "Hartree–Fock": 135.6, "MP2": 132.5, "CCSD(T)": 133.0, "ZBL": 151.0, "Kr–C": 159.9, "Molière": 218.5}, {"distance_Å": 1.0, "r²SCAN": 87.05, "LDA": 84.79, "PBE0": 87.33, "ωB97M-V": 87.68, "Hartree–Fock": 90.39, "MP2": 87.17, "CCSD(T)": 87.72, "ZBL": 100.7, "Kr–C": 106.6, "Molière": 146.7}, {"distance_Å": 1.1, "r²SCAN": 56.78, "LDA": 54.75, "PBE0": 57.03, "ωB97M-V": 57.3, "Hartree–Fock": 60.02, "MP2": 56.87, "CCSD(T)": 57.42, "ZBL": 68.5, "Kr–C": 72.35, "Molière": 99.47}, {"distance_Å": 1.2, "r²SCAN": 35.98, "LDA": 34.19, "PBE0": 36.2, "ωB97M-V": 36.42, "Hartree–Fock": 38.97, "MP2": 36.04, "CCSD(T)": 36.56, "ZBL": 47.43, "Kr–C": 49.81, "Molière": 68.03}, {"distance_Å": 1.3, "r²SCAN": 21.77, "LDA": 20.22, "PBE0": 21.96, "ωB97M-V": 22.13, "Hartree–Fock": 24.44, "MP2": 21.82, "CCSD(T)": 22.27, "ZBL": 33.37, "Kr–C": 34.68, "Molière": 46.85}, {"distance_Å": 1.4, "r²SCAN": 12.22, "LDA": 10.87, "PBE0": 12.39, "ωB97M-V": 12.51, "Hartree–Fock": 14.58, "MP2": 12.27, "CCSD(T)": 12.65, "ZBL": 23.81, "Kr–C": 24.37, "Molière": 32.46}, {"distance_Å": 1.5, "r²SCAN": 5.9, "LDA": 4.721, "PBE0": 6.054, "ωB97M-V": 6.141, "Hartree–Fock": 8.005, "MP2": 5.959, "CCSD(T)": 6.284, "ZBL": 17.22, "Kr–C": 17.25, "Molière": 22.61}, {"distance_Å": 1.6, "r²SCAN": 1.793, "LDA": 0.743, "PBE0": 1.93, "ωB97M-V": 1.99, "Hartree–Fock": 3.702, "MP2": 1.866, "CCSD(T)": 2.142, "ZBL": 12.61, "Kr–C": 12.28, "Molière": 15.81}, {"distance_Å": 1.8, "r²SCAN": -2.452, "LDA": -3.329, "PBE0": -2.337, "ωB97M-V": -2.314, "Hartree–Fock": -0.787, "MP2": -2.343, "CCSD(T)": -2.135, "ZBL": 6.987, "Kr–C": 6.314, "Molière": 7.825}, {"distance_Å": 2.0, "r²SCAN": -3.934, "LDA": -4.714, "PBE0": -3.832, "ωB97M-V": -3.827, "Hartree–Fock": -2.388, "MP2": -3.792, "CCSD(T)": -3.63, "ZBL": 4.024, "Kr–C": 3.295, "Molière": 3.921}], "closest_approach": {"about": "The turning point of a head-on collision with that energy in the centre-of-mass frame, by interpolating each method's energies.", "values": [{"energy_eV": 1, "distance_Å": {"r²SCAN": 1.626, "LDA": 1.592, "PBE0": 1.631, "ωB97M-V": 1.633, "Hartree–Fock": 1.696, "MP2": 1.629, "CCSD(T)": 1.638, "ZBL": 2.559, "Kr–C": 2.375, "Molière": 2.404}, "formulas'_errors_in_%_of_r²SCAN's_distance": {"ZBL": 57.4, "Kr–C": 46.1, "Molière": 47.8}, "of_the_methods_but_Hartree–Fock": {"spread_in_%_of_r²SCAN's_distance": 2.9, "against_ZBL": "all stop the atoms closer together"}}, {"energy_eV": 3, "distance_Å": {"r²SCAN": 1.565, "LDA": 1.538, "PBE0": 1.569, "ωB97M-V": 1.571, "Hartree–Fock": 1.622, "MP2": 1.567, "CCSD(T)": 1.575, "ZBL": 2.112, "Kr–C": 2.029, "Molière": 2.078}, "formulas'_errors_in_%_of_r²SCAN's_distance": {"ZBL": 34.9, "Kr–C": 29.6, "Molière": 32.8}, "of_the_methods_but_Hartree–Fock": {"spread_in_%_of_r²SCAN's_distance": 2.4, "against_ZBL": "all stop the atoms closer together"}}, {"energy_eV": 10, "distance_Å": {"r²SCAN": 1.431, "LDA": 1.412, "PBE0": 1.433, "ωB97M-V": 1.435, "Hartree–Fock": 1.465, "MP2": 1.431, "CCSD(T)": 1.437, "ZBL": 1.677, "Kr–C": 1.661, "Molière": 1.73}, "formulas'_errors_in_%_of_r²SCAN's_distance": {"ZBL": 17.2, "Kr–C": 16.1, "Molière": 20.9}, "of_the_methods_but_Hartree–Fock": {"spread_in_%_of_r²SCAN's_distance": 1.7, "against_ZBL": "all stop the atoms closer together"}}, {"energy_eV": 30, "distance_Å": {"r²SCAN": 1.237, "LDA": 1.226, "PBE0": 1.239, "ωB97M-V": 1.24, "Hartree–Fock": 1.257, "MP2": 1.238, "CCSD(T)": 1.241, "ZBL": 1.331, "Kr–C": 1.341, "Molière": 1.422}, "formulas'_errors_in_%_of_r²SCAN's_distance": {"ZBL": 7.6, "Kr–C": 8.4, "Molière": 14.9}, "of_the_methods_but_Hartree–Fock": {"spread_in_%_of_r²SCAN's_distance": 1.2, "against_ZBL": "all stop the atoms closer together"}}, {"energy_eV": 100, "distance_Å": {"r²SCAN": 0.967, "LDA": 0.961, "PBE0": 0.968, "ωB97M-V": 0.968, "Hartree–Fock": 0.975, "MP2": 0.967, "CCSD(T)": 0.968, "ZBL": 1.002, "Kr–C": 1.016, "Molière": 1.099}, "formulas'_errors_in_%_of_r²SCAN's_distance": {"ZBL": 3.6, "Kr–C": 5.1, "Molière": 13.6}, "of_the_methods_but_Hartree–Fock": {"spread_in_%_of_r²SCAN's_distance": 0.7, "against_ZBL": "all stop the atoms closer together"}}, {"energy_eV": 300, "distance_Å": {"r²SCAN": 0.721, "LDA": 0.719, "PBE0": 0.721, "ωB97M-V": 0.722, "Hartree–Fock": 0.723, "MP2": 0.721, "CCSD(T)": 0.721, "ZBL": 0.743, "Kr–C": 0.755, "Molière": 0.823}, "formulas'_errors_in_%_of_r²SCAN's_distance": {"ZBL": 3.1, "Kr–C": 4.8, "Molière": 14.1}, "of_the_methods_but_Hartree–Fock": {"spread_in_%_of_r²SCAN's_distance": 0.4, "against_ZBL": "all stop the atoms closer together"}}, {"energy_eV": 1000, "distance_Å": {"r²SCAN": 0.511, "LDA": 0.51, "PBE0": 0.511, "ωB97M-V": 0.511, "Hartree–Fock": 0.512, "MP2": 0.512, "CCSD(T)": 0.512, "ZBL": 0.508, "Kr–C": 0.517, "Molière": 0.552}, "formulas'_errors_in_%_of_r²SCAN's_distance": {"ZBL": -0.6, "Kr–C": 1.2, "Molière": 8.0}, "of_the_methods_but_Hartree–Fock": {"spread_in_%_of_r²SCAN's_distance": 0.4, "against_ZBL": "all stop the atoms farther apart"}}, {"energy_eV": 3000, "distance_Å": {"r²SCAN": 0.3383, "LDA": 0.3378, "PBE0": 0.3382, "ωB97M-V": 0.3383, "Hartree–Fock": 0.3385, "ZBL": 0.3388, "Kr–C": 0.3437, "Molière": 0.3508}, "formulas'_errors_in_%_of_r²SCAN's_distance": {"ZBL": 0.2, "Kr–C": 1.6, "Molière": 3.7}, "of_the_methods_but_Hartree–Fock": {"spread_in_%_of_r²SCAN's_distance": 0.2, "against_ZBL": "all stop the atoms closer together"}}]}, "momentum_transfer_cross_section": {"about": "The classical scattering integral of 1 − cos θ over the impact area, at that energy in the centre-of-mass frame, by our own quadrature. A calculated curve counts only where it's positive, so the pair's attraction is left out. The nuclear stopping is the energy that the moving atom loses to one at rest, integrated over the impact area, and so is that area times half its loss in a head-on collision. It's for the elements' mean masses, and leaves out electronic stopping.", "values": [{"energy_eV": 100, "area_Å²": {"r²SCAN": 3.52, "LDA": 3.48, "PBE0": 3.53, "ωB97M-V": 3.53, "Hartree–Fock": 3.6, "MP2": 3.52, "CCSD(T)": 3.54, "ZBL": 3.76, "Kr–C": 3.87, "Molière": 4.47}, "formulas'_errors_in_%_of_r²SCAN's_area": {"ZBL": 6.8, "Kr–C": 9.9, "Molière": 26.8}, "nuclear_stopping": {"Cl on Ge": {"energy_in_the_laboratory_eV": 149, "eV_Å²": {"r²SCAN": 231.0, "ZBL": 247.0}}, "Ge on Cl": {"energy_in_the_laboratory_eV": 305, "eV_Å²": {"r²SCAN": 473.0, "ZBL": 506.0}}}}, {"energy_eV": 300, "area_Å²": {"r²SCAN": 2.03, "LDA": 2.01, "PBE0": 2.03, "ωB97M-V": 2.03, "Hartree–Fock": 2.05, "MP2": 2.03, "CCSD(T)": 2.03, "ZBL": 2.14, "Kr–C": 2.21, "Molière": 2.62}, "formulas'_errors_in_%_of_r²SCAN's_area": {"ZBL": 5.5, "Kr–C": 9.1, "Molière": 29.2}, "nuclear_stopping": {"Cl on Ge": {"energy_in_the_laboratory_eV": 446, "eV_Å²": {"r²SCAN": 399.0, "ZBL": 422.0}}, "Ge on Cl": {"energy_in_the_laboratory_eV": 915, "eV_Å²": {"r²SCAN": 818.0, "ZBL": 864.0}}}}, {"energy_eV": 1000, "area_Å²": {"r²SCAN": 1.03, "LDA": 1.03, "PBE0": 1.03, "ωB97M-V": 1.03, "Hartree–Fock": 1.03, "MP2": 1.03, "CCSD(T)": 1.03, "ZBL": 1.05, "Kr–C": 1.09, "Molière": 1.27}, "formulas'_errors_in_%_of_r²SCAN's_area": {"ZBL": 1.7, "Kr–C": 5.3, "Molière": 23.1}, "nuclear_stopping": {"Cl on Ge": {"energy_in_the_laboratory_eV": 1488, "eV_Å²": {"r²SCAN": 676.0, "ZBL": 688.0}}, "Ge on Cl": {"energy_in_the_laboratory_eV": 3049, "eV_Å²": {"r²SCAN": 1390.0, "ZBL": 1410.0}}}}, {"energy_eV": 3000, "area_Å²": {"r²SCAN": 0.495, "LDA": 0.493, "PBE0": 0.494, "ωB97M-V": 0.495, "Hartree–Fock": 0.495, "ZBL": 0.492, "Kr–C": 0.509, "Molière": 0.557}, "formulas'_errors_in_%_of_r²SCAN's_area": {"ZBL": -0.5, "Kr–C": 2.9, "Molière": 12.5}, "nuclear_stopping": {"Cl on Ge": {"energy_in_the_laboratory_eV": 4464, "eV_Å²": {"r²SCAN": 973.0, "ZBL": 969.0}}, "Ge on Cl": {"energy_in_the_laboratory_eV": 9146, "eV_Å²": {"r²SCAN": 1990.0, "ZBL": 1980.0}}}}]}, "electronic_states": {"about": "In r²SCAN. The screening is the energy as a share of the bare nuclei's repulsion. The spin is the excess of electrons with one spin over those with the other, or 2S. Where S² is well over S(S + 1), the determinant mixes several spin states, and its spin needn't be the true ground state's. Other methods' spins are given where their lowest configuration's differs. A dipole is positive if the second atom's end is. The next configuration's energy is over the lowest's, and is given only where one that was run lies within 1 eV. It has to differ in its numbers of σ, π, δ or φ electrons, or of doubly filled orbitals.", "values": [{"distance_Å": 0.2, "screening": 0.26, "electrons": "21 σ, 20 π, 8 δ", "spin": 1, "S²": 0.75, "highest_filled_level_eV": -4.41, "dipole_D": -0.12, "next_configuration_eV": 0.69, "starts_tried": 20}, {"distance_Å": 0.25, "screening": 0.201, "electrons": "21 σ, 24 π, 4 δ", "spin": 1, "S²": 0.75, "highest_filled_level_eV": -4.43, "dipole_D": -1.08, "starts_tried": 10}, {"distance_Å": 0.3, "screening": 0.155, "electrons": "21 σ, 24 π, 4 δ", "spin": 1, "S²": 0.75, "highest_filled_level_eV": -4.43, "dipole_D": -2.46, "starts_tried": 17}, {"distance_Å": 0.35, "screening": 0.123, "electrons": "21 σ, 24 π, 4 δ", "spin": 1, "S²": 0.75, "highest_filled_level_eV": -4.6, "dipole_D": -4.62, "next_configuration_eV": 0.63, "starts_tried": 16}, {"distance_Å": 0.4, "screening": 0.0996, "electrons": "22 σ, 23 π, 4 δ", "spin": 1, "S²": 0.77, "highest_filled_level_eV": -3.73, "dipole_D": -4.0, "next_configuration_eV": 0.57, "starts_tried": 18}, {"distance_Å": 0.45, "screening": 0.0824, "electrons": "22 σ, 23 π, 4 δ", "spin": 1, "S²": 0.76, "highest_filled_level_eV": -2.87, "dipole_D": -4.8, "spin_in_other_methods": {"Hartree–Fock": 3}, "next_configuration_eV": 0.01, "starts_tried": 20}, {"distance_Å": 0.5, "screening": 0.0682, "electrons": "22 σ, 22 π, 5 δ", "spin": 3, "S²": 3.76, "highest_filled_level_eV": -1.84, "dipole_D": -3.45, "spin_in_other_methods": {"ωB97M-V": 1, "MP2": 1, "CCSD(T)": 1}, "next_configuration_eV": 0.27, "starts_tried": 19}, {"distance_Å": 0.6, "screening": 0.0446, "electrons": "24 σ, 21 π, 4 δ", "spin": 1, "S²": 0.78, "highest_filled_level_eV": -3.06, "dipole_D": -0.58, "next_configuration_eV": 0.07, "starts_tried": 20}, {"distance_Å": 0.7, "screening": 0.0298, "electrons": "24 σ, 21 π, 4 δ", "spin": 1, "S²": 0.76, "highest_filled_level_eV": -2.48, "dipole_D": -1.39, "starts_tried": 16}, {"distance_Å": 0.8, "screening": 0.021, "electrons": "24 σ, 21 π, 4 δ", "spin": 1, "S²": 0.76, "highest_filled_level_eV": -2.39, "dipole_D": -1.76, "starts_tried": 11}, {"distance_Å": 0.9, "screening": 0.0152, "electrons": "24 σ, 21 π, 4 δ", "spin": 1, "S²": 0.76, "highest_filled_level_eV": -2.41, "dipole_D": -2.11, "starts_tried": 11}, {"distance_Å": 1.0, "screening": 0.0111, "electrons": "24 σ, 21 π, 4 δ", "spin": 1, "S²": 0.76, "highest_filled_level_eV": -2.46, "dipole_D": -2.45, "starts_tried": 11}, {"distance_Å": 1.1, "screening": 0.00797, "electrons": "24 σ, 21 π, 4 δ", "spin": 1, "S²": 0.76, "highest_filled_level_eV": -2.53, "dipole_D": -2.71, "starts_tried": 10}, {"distance_Å": 1.2, "screening": 0.00551, "electrons": "24 σ, 21 π, 4 δ", "spin": 1, "S²": 0.76, "highest_filled_level_eV": -2.62, "dipole_D": -2.82, "starts_tried": 7}, {"distance_Å": 1.3, "screening": 0.00361, "electrons": "24 σ, 21 π, 4 δ", "spin": 1, "S²": 0.76, "highest_filled_level_eV": -2.75, "dipole_D": -2.76, "starts_tried": 7}, {"distance_Å": 1.4, "screening": 0.00218, "electrons": "24 σ, 21 π, 4 δ", "spin": 1, "S²": 0.76, "highest_filled_level_eV": -2.9, "dipole_D": -2.55, "starts_tried": 6}, {"distance_Å": 1.5, "screening": 0.00113, "electrons": "24 σ, 21 π, 4 δ", "spin": 1, "S²": 0.76, "highest_filled_level_eV": -3.08, "dipole_D": -2.22, "starts_tried": 6}, {"distance_Å": 1.6, "screening": 0.000366, "electrons": "24 σ, 21 π, 4 δ", "spin": 1, "S²": 0.76, "highest_filled_level_eV": -3.27, "dipole_D": -1.79, "starts_tried": 6}, {"distance_Å": 1.8, "screening": -0.000564, "electrons": "24 σ, 21 π, 4 δ", "spin": 1, "S²": 0.76, "highest_filled_level_eV": -3.68, "dipole_D": -0.72, "starts_tried": 6}, {"distance_Å": 2.0, "screening": -0.001, "electrons": "24 σ, 21 π, 4 δ", "spin": 1, "S²": 0.76, "highest_filled_level_eV": -4.1, "dipole_D": 0.48, "starts_tried": 6}]}, "convergence_with_the_basis": [{"distance_Å": 0.35, "r²SCAN_eV": {"double_zeta": 2778.6, "triple_zeta": 2750.0, "quadruple_zeta": 2747.4}, "triple_over_quadruple_in_%": 0.1}, {"distance_Å": 0.7, "r²SCAN_eV": {"double_zeta": 337.4, "triple_zeta": 333.9, "quadruple_zeta": 333.5}, "triple_over_quadruple_in_%": 0.1}, {"distance_Å": 1.2, "r²SCAN_eV": {"double_zeta": 36.38, "triple_zeta": 35.98, "quadruple_zeta": 35.87}, "triple_over_quadruple_in_%": 0.3}, {"distance_Å": 1.6, "r²SCAN_eV": {"double_zeta": 1.899, "triple_zeta": 1.793, "quadruple_zeta": 1.768}, "triple_over_quadruple_in_%": 1.4}], "against_VASP": {"about": "How close VASP's PAW files can come. These are other runs than those above: r²SCAN without spin and with Fermi smearing of 0.3 eV, for the pair and its atoms, so that both codes treat spin and occupations alike. The values are free energies. VASP had its PBE-made files, a cubic box of 11 Å and the stated cutoff. Its error is against PySCF with all electrons, and includes those of its frozen cores, its overlapping spheres, its cutoff and its box, and that of PySCF's basis. The box's reached 3.5% in tests with Cs, at 3 eV. VASP's error is given as a percentage only where the all-electron repulsion is over 3 eV. A null is a run that didn't converge or finish, as VASP's may not where its spheres overlap far.", "values": [{"distance_Å": 0.8, "all_electrons_eV": 205.0, "VASP_eV": {"Cl and Ge at 400 eV": 199.0, "Cl and Ge_d at 400 eV": 235.4, "Cl_h and Ge_sv_GW at 900 eV": 206.3}, "error_in_%": {"Cl and Ge at 400 eV": -2.9, "Cl and Ge_d at 400 eV": 14.8, "Cl_h and Ge_sv_GW at 900 eV": 0.6}}, {"distance_Å": 0.9, "all_electrons_eV": 132.2, "VASP_eV": {"Cl and Ge at 400 eV": 145.4, "Cl and Ge_d at 400 eV": 154.6, "Cl_h and Ge_sv_GW at 900 eV": 128.8}, "error_in_%": {"Cl and Ge at 400 eV": 10.0, "Cl and Ge_d at 400 eV": 17.0, "Cl_h and Ge_sv_GW at 900 eV": -2.6}}, {"distance_Å": 1.0, "all_electrons_eV": 86.87, "VASP_eV": {"Cl and Ge at 400 eV": 102.3, "Cl and Ge_d at 400 eV": 100.5, "Cl_h and Ge_sv_GW at 900 eV": 83.25}, "error_in_%": {"Cl and Ge at 400 eV": 17.8, "Cl and Ge_d at 400 eV": 15.7, "Cl_h and Ge_sv_GW at 900 eV": -4.2}}, {"distance_Å": 1.1, "all_electrons_eV": 56.59, "VASP_eV": {"Cl and Ge at 400 eV": 68.67, "Cl and Ge_d at 400 eV": 63.31, "Cl_h and Ge_sv_GW at 900 eV": 54.48}, "error_in_%": {"Cl and Ge at 400 eV": 21.4, "Cl and Ge_d at 400 eV": 11.9, "Cl_h and Ge_sv_GW at 900 eV": -3.7}}, {"distance_Å": 1.2, "all_electrons_eV": 35.79, "VASP_eV": {"Cl and Ge at 400 eV": 43.75, "Cl and Ge_d at 400 eV": 38.46, "Cl_h and Ge_sv_GW at 900 eV": 35.11}, "error_in_%": {"Cl and Ge at 400 eV": 22.3, "Cl and Ge_d at 400 eV": 7.5, "Cl_h and Ge_sv_GW at 900 eV": -1.9}}, {"distance_Å": 1.3, "all_electrons_eV": 21.58, "VASP_eV": {"Cl and Ge at 400 eV": 26.29, "Cl and Ge_d at 400 eV": 22.4, "Cl_h and Ge_sv_GW at 900 eV": 21.6}, "error_in_%": {"Cl and Ge at 400 eV": 21.8, "Cl and Ge_d at 400 eV": 3.8, "Cl_h and Ge_sv_GW at 900 eV": 0.1}}, {"distance_Å": 1.4, "all_electrons_eV": 12.03, "VASP_eV": {"Cl and Ge at 400 eV": 14.61, "Cl and Ge_d at 400 eV": 12.19, "Cl_h and Ge_sv_GW at 900 eV": 12.19}, "error_in_%": {"Cl and Ge at 400 eV": 21.5, "Cl and Ge_d at 400 eV": 1.3, "Cl_h and Ge_sv_GW at 900 eV": 1.3}}, {"distance_Å": 1.5, "all_electrons_eV": 5.718, "VASP_eV": {"Cl and Ge at 400 eV": 7.072, "Cl and Ge_d at 400 eV": 5.7, "Cl_h and Ge_sv_GW at 900 eV": 5.815}, "error_in_%": {"Cl and Ge at 400 eV": 23.7, "Cl and Ge_d at 400 eV": -0.3, "Cl_h and Ge_sv_GW at 900 eV": 1.7}}, {"distance_Å": 1.6, "all_electrons_eV": 1.619, "VASP_eV": {"Cl and Ge at 400 eV": 2.318, "Cl and Ge_d at 400 eV": 1.565, "Cl_h and Ge_sv_GW at 900 eV": 1.657}}, {"distance_Å": 1.8, "all_electrons_eV": -2.604, "VASP_eV": {"Cl and Ge at 400 eV": -2.429, "Cl and Ge_d at 400 eV": -2.64, "Cl_h and Ge_sv_GW at 900 eV": -2.594}}, {"distance_Å": 2.0, "all_electrons_eV": -4.061, "VASP_eV": {"Cl and Ge at 400 eV": -4.039, "Cl and Ge_d at 400 eV": -4.081, "Cl_h and Ge_sv_GW at 900 eV": -4.063}}]}, "run_times": ["a free atom's levels in PySCF, in r²SCAN and then Hartree–Fock, to choose its frozen core, 2 runs (1 atoms): 2 to 3 s each on 16 vCPUs (AMD EPYC).", "all-electron runs of a free atom in PySCF: a search of its configurations in r²SCAN, and then LDA, PBE0, ωB97M-V, Hartree–Fock, MP2 and CCSD(T), 2 runs (1 atoms): 6 to 18 s each on 16 vCPUs (AMD EPYC).", "all-electron runs of the pair at each distance in PySCF: a search of its configurations in r²SCAN, and then LDA, PBE0, ωB97M-V, Hartree–Fock, MP2 and CCSD(T) (2 atoms): 653 s on 32 vCPUs (AMD EPYC).", "a search of the pair's configurations, in all-electron Hartree–Fock in PySCF (2 atoms): 158 s on 16 vCPUs (AMD EPYC).", "all-electron r²SCAN single points without spin in PySCF, of the pair and its atoms (2 atoms): 64 s on 16 vCPUs (AMD EPYC)."]}